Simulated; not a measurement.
{"formula": "MgRuGe", "space_group": "P4/nmm", "property": "Bader charges", "method": {"name": "r²SCAN, with Bader's analysis of the density", "program": "our DFT code", "known_error": "In our tests on over 100 crystals, our DFT code's and VASP's mean charges of an element differed by 0.01 e in the median, and by about 0.3 e at most, in perchlorates, where our DFT code's match a calculation with all the electrons."}, "notes": ["A Bader charge is not an oxidation state: in a salt it's usually smaller, and in an alloy it also counts how the atoms share the space.", "Our own script averages the atoms' charges, and gives any maximum of the density on a bond between two like atoms of a non-metal or metalloid to those atoms.", "Electrons between the atoms, as in an electride, count as an atom's unless the density has a maximum there."], "structure": {"origin_choice": 2, "cell": {"a": 4.149, "c": 6.004}, "sites": [["Mg", "2c", 0.25, 0.25, 0.3138], ["Ru", "2a", 0.75, 0.25, 0], ["Ge", "2c", 0.25, 0.25, 0.7735]], "relaxed_in": "r²SCAN", "starting_structure": "a calculated one, made by putting other elements into a structure from the Materials Project or the Crystallography Open Database and relaxing it with the learned potential PET-OMat"}, "values": {"mean_charges_e": {"Mg": 1.59, "Ru": -0.88, "Ge": -0.71}, "mean_basin_volumes_Å3": {"Mg": 6.6, "Ru": 20.1, "Ge": 25.0}}, "ground_state": {"method": "r²SCAN", "program": "our DFT code", "energy_above_hull_meV_per_atom": 0, "magnetic_order": "none"}, "run_times": {"this_property": ["Our DFT code, r²SCAN single point with Bader charges (6 atoms, 864 k-points): 12 s on 4 vCPUs (AMD EPYC)."]}}